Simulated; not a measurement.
{"formula": "Tl2MoBr4Cl2", "space_group": "C2/m", "property": "magnetic ground state among collinear orders", "method": {"name": "r²SCAN+U+rVV10 (U = 2.7 eV on Mo)", "program": "dft", "known_error": "On oxides and halides with a U in our tests, it told rightly whether a magnet has a net moment or is an antiferromagnet in 158 of 184, missed measured ordered moments by 0.3 μB on average, and gave an order to 10 of 11 that really have none. Its competing phases and elements may have used any of our builds. Put on one zero, their energies agreed within 0.13 meV per atom in nine of ten, but about one magnetic run in fifty ended in another state."}, "notes": ["The moments are spins alone, and a site's is that within a sphere whose radius is about 0.4 of its atom's shortest bond. That holds only a third to three quarters of a 4d or 5d ion's spin.", "The values with spin–orbit coupling rest on a further run, with no atom moved and the spins started along c. All the others leave it out.", "With a U, an order of the d orbitals can distort a crystal far more than it really does."], "caution": "Some of these results are doubtful; see the notes after them.", "values": {"magnetic_order": "antiferromagnetic", "kind_of_order_is_decided_in_this_method": true, "net_moment_μB_per_formula_unit": 0.0, "site_moments_μB": {"Mo": [1.46, -1.46]}, "with_spin_orbit": {"sizes_of_spin_moments_μB": {"Mo": 1.46}}, "without_it_on_the_same_k_points": {"sizes_of_spin_moments_μB": {"Mo": 1.46}}, "list_of_orders_from_another_structure_or_filling": [{"order": "the ground state's order (spins opposed in half of the Mo–Mo pairs at 7.00 Å and half at 7.08 Å)", "energy_meV_per_magnetic_atom": -1.7}, {"order": "spins opposed in none of the Mo–Mo pairs at 7.00 Å and all at 7.08 Å", "energy_meV_per_magnetic_atom": -1.1}, {"order": "spins opposed in all of the Mo–Mo pairs at 7.00 Å and all at 7.08 Å", "energy_meV_per_magnetic_atom": -0.4}, {"order": "parallel spins", "energy_meV_per_magnetic_atom": 0}]}, "structure": {"cell": {"a": 10.046, "b": 10.905, "c": 6.884, "beta": 136.5}, "sites": [["Tl", "4h", 0, 0.2639, 0.5], ["Mo", "2a", 0, 0, 0], ["Br", "4g", 0, 0.2382, 0], ["Br", "4i", 0.2005, 0, 0.9039], ["Cl", "4i", 0.288, 0, 0.4916]], "relaxed_in": "r²SCAN+U+rVV10 (U = 2.7 eV on Mo)", "starting_structure": "a calculated one from the Alexandria database"}, "ground_state": {"method": "r²SCAN+U+rVV10", "program": "dft", "energy_above_hull_meV_per_atom": 18}, "notes_on_the_results": {"notes": ["By their coarse meshes of k-points, the list's energies can be several meV off.", "The runs in the list of orders had another structure, spin state or filling of the orbitals than the ground state, so their energies don't measure the coupling of its spins.", "Spins are parallel out to 6.93 Å, and opposed in all of the Mo–Mo pairs at 7.22 Å and in all at 7.41 Å. The spins form alternating (010) layers, 5.5 Å apart. With its spins parallel, the net moment is 2.00 μB per formula unit, which counts the spin outside the spheres too.", "This is the lowest state found from six collinear starts. The list's distances and energies, per Mo, are from rougher runs with fewer k-points, on the structure to which parallel spins first relaxed. With the two compared states relaxed and with the full k-points, this state lies 1.9 meV per Mo below parallel spins. The list leaves out further states, from +1.0 up.", "Parallel spins gain 43 meV per Mo by a distortion that changes the crystal's symmetry, to which an opposed order led, and the comparison allows for that.", "The electrons with a U may settle in several states, and this is the lowest that a search found in this cell. The orbitals with a U have less symmetry than the starting structure, and the atoms were free to follow.", "The gap in r²SCAN+U+rVV10 may be too narrow, but a U on Mo or W can also open a gap in a crystal that is really a metal."]}}